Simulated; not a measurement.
{"property": "capture of carriers at a defect's level", "host": "monoclinic HfO₂", "formula": "HfO2", "space_group": "P2_1/c", "defect": "Hg on a site of Hf", "symbol": "Hg_Hf", "level": "(+1/0)", "series": ["Capture at the levels of Hg_Hf in monoclinic HfO₂", "Capture at the (+1/0) level of Hg_Hf in monoclinic HfO₂, alone and with a neighbouring defect", "Capture at the (+1/0) level of defects on a site of Hf in monoclinic HfO₂", "Capture at the (+1/0) level of Hg on a cation's site, in several hosts"], "method": "Every value is calculated by DFT, and not measured, in our plane-wave PAW DFT code. Each is under its method's name: the screened hybrid HSE06; DD-r²SCAN, which is r²SCAN with a share of 1/ε∞ = 0.22 of unscreened exact exchange; the middle-range hybrid HISS; or plain r²SCAN, whose gap is too narrow. The cell has 144 sites, on r²SCAN's lattice, with one mean-value k-point and smooth cutoffs centred on 510 eV (HSE06 and HISS) and 540 eV (DD-r²SCAN and r²SCAN). Each charge's start came from a search of many sites, shapes and spins in r²SCAN and HSE06. HSE06 relaxed those starts. To find two states that a downhill path joins, one charge's structure is then given the other charge and relaxed. Each method relaxed both states at those spins, and followed each along the line through the minima, with closed shells kept unpolarised. Lower electronic states were searched for at both minima's structures, and not at the other points. The points take a looser SCF tolerance than the default, which moved a test's energy by under 0.2 meV. Where the carrier leaves its orbital on the defect, the difference of the two curves is extended as a straight line. Levels have Kumagai and Oba's correction (Phys. Rev. B 89, 195205), and count from that method's own band edges. The ions beyond the cell are added, as a second vibration that a point charge displaces, to the relaxation energies, Huang–Rhys factors, light, barriers and cross-sections. Cross-sections follow Alkauskas, Yan and Van de Walle (Phys. Rev. B 90, 075202), on each method's anharmonic curves. All take HSE06's electron–phonon coupling with the bands within 26 meV of the edge, uncorrected for the cell's charge, and a point charge's Sommerfeld factor at HSE06's harmonic mean mass. That analysis is by our own code. There is no spin–orbit coupling, dispersion term, vibrational entropy or narrowing of the gap by vibrations.", "lab_check": {"result": "This kind missed most of the marks that were set before it was compared with measurements. Only its levels passed. The figures are HSE06's, mostly for Si, Ge and GaN, and no gate oxide or silicon nitride was checked.", "levels": "Passed in HSE06 and DD-r²SCAN, and missed in the other two. 55 of 57 were found, and missed by 0.13 eV on average (10% of the gap), and by up to 0.67. DD-r²SCAN's missed by 0.13, HISS's by 0.18 and r²SCAN's by 0.28. Differences within a host missed by 0.14 eV, which is 90% of their mean size, though those over 0.2 eV had the right sign in 93% of pairs. The only three in oxides (Ga₂O₃ and ZnO) were all about 0.4 eV too shallow (34 to 71% of their depth). HSE06's gaps of GaN and AlN are 8% too narrow, and the other hybrids' 5 to 16% too wide. Oxides' gaps may be further off.", "relaxation_energies": "Missed. 20 were too large by 0.17 eV on average (53% of the measured mean), as an offset and not a factor, and the other hybrids' were larger still. In GaN about 0.07 eV of that comes from how the measured ones are defined. Changes within a host were good to 28%, and those over 0.1 eV had the right sign in 96% of pairs. Ten phonon energies were 37% too low, largely as they leave out the ions beyond the cell.", "light": "Missed. All 16 energies were too low, by 0.45 eV on average (17%; DD-r²SCAN's missed by 12% and HISS's by 11%) and by up to 1.3 in ZnO, though changes over 0.2 eV within a host all had the right sign. Ten widths in GaN were within 11% on average, but their order was unreliable.", "cross_sections": "Missed badly. 30 of 44 got a value. The 16 that release under three times their relaxation energy were off by a median factor of 10, and by up to 10⁵. The other 14 were off by a median factor of about 6,000, and by up to 10¹⁰ or more, nearly all too low, as were all 7 at attractive centres.", "barriers": "Missed. The cross-sections' own had a value for only 11, which missed by 0.02 eV on average, or as much as their size. Of the 16 classical barriers on the curves, 8 were under 0.1 eV, and the rest were 0.12 to 2.3 eV. So a high barrier or a small cross-section here doesn't show that the real capture is slow."}, "known_error": "A random sample, of 69 levels of 25 defects, was repeated in HSE06 in a cell about twice as large, at one k-point. In gaps over 2 eV the levels moved by 0.3% of the gap on average, the relaxation energies by 1.5% of their mean and the barriers by 5% of theirs. In narrower gaps those were 1.3%, 7% and 27%, the last mostly in a few cases. Cross-sections typically moved under twofold, but at worst by over 10⁵ (in Ge). By the later, fuller set of those repeats, about one in nine distances between the minima, and one in seven Huang–Rhys factors, moved by 10% or more. Searching 26 crossings in all coordinates changed their barriers by about 20% of their mean, and lowered 5 by over 0.1 eV. In a small cell, VASP's HSE06 repeated 172 sums of the two relaxation energies to 0.3% of their mean in the wider gaps, and to 0.5% in the narrower. In one more it ended in another electronic state, and was 55% higher. A barrier that rests on an extended curve is rough. Searching 47 defects again, with three times the random moves, found a state that was over 0.1 eV lower at 5 of their 154 stable charges (3%), all in oxides.", "definitions": "Q is the mass-weighted distance along the straight line from the higher charge's minimum (x = 0) to the lower's (x = 1). A charge's relaxation energy is its energy at the other's structure above its own minimum. Its phonon energy is from the cell's curvature along Q about that minimum, and its Huang–Rhys factor counts the phonons in its relaxation. A barrier on the curves is the least classical energy at which the two states meet, with the carrier at its band's edge. Tunnelling or a crossing off the line can make a real activation energy far lower, and a repulsive centre's field adds to it. Marcus's is (released − λ)²/4λ, for the mean relaxation energy λ, where the two are within twofold. A capture is inverted if it releases more than the final charge's relaxation energy. Light's energies are vertical ones, between the level and that band's edge. They're given where they lie in the gap and both charges keep the carrier on the defect, and don't show that it glows. A width is at half height, for a Gaussian. It takes one vibration along the line for all those in the cell, and so is narrower than they would give wherever soft and stiff ones both take part. A cross-section is for direct capture by many phonons alone, into one final structure, and is the coefficient over √(3kT/m), with the density-of-states mass. It leaves out capture through excited or hydrogen-like states, other vibrations, Auger capture and light, so a real one can be far larger. The carrier is taken to be in its band, though many oxides trap holes by themselves. A host's atom between the sites, with an empty site beside it, has sometimes just swung aside by about 1 Å, with its bonds whole. A small v is a vacancy.", "notes_with_values_in_HSE06_unless_they_name_another_method": ["In this host HSE06 traps a hole with no defect, about 0.11 eV from its band's edge. So a defect binds one only by as much as its level is deeper than that."], "band_gap_eV": {"HSE06": 5.72, "DD-r²SCAN": 6.58, "HISS": 6.58, "r²SCAN": 4.59}, "level_above_valence_band_eV": {"HSE06": 1.06, "DD-r²SCAN": 1.44, "HISS": 1.47, "r²SCAN": 0.54}, "distance_between_the_minima_u½Å": {"HSE06": 6.5, "DD-r²SCAN": 6.56, "HISS": 6.68, "r²SCAN": 6.07}, "longest_move_of_an_atom_Å": {"HSE06": 0.42, "DD-r²SCAN": 0.42, "HISS": 0.43, "r²SCAN": 0.39}, "part_of_each_relaxation_energy_from_ions_beyond_the_cell_eV": 0.28, "states": [{"charge": 1, "net_spin_μB": 1, "structure_in_HSE06": "One Hg lies 0.48 Å from a 7-fold site of Hf, with 4 O at 2.05 to 2.18 Å. Of the host's other atoms, these have drawn together: O–O from 2.79 to 1.45 Å.", "relaxation_energy_eV": {"HSE06": 0.86, "DD-r²SCAN": 0.9, "HISS": 0.99, "r²SCAN": 0.69}, "phonon_energy_meV": {"HSE06": 13, "DD-r²SCAN": 13, "HISS": 14, "r²SCAN": 12}, "Huang_Rhys_factor": {"HSE06": 48.0, "DD-r²SCAN": 49.0, "HISS": 53.0, "r²SCAN": 37.0}}, {"charge": 0, "net_spin_μB": 0, "structure_in_HSE06": "One Hg lies on a 7-fold site of Hf, with 6 O at 2.15 to 2.49 Å. Of the host's other atoms, these have drawn together: O–O from 2.79 to 1.45 Å.", "relaxation_energy_eV": {"HSE06": 1.25, "DD-r²SCAN": 1.31, "HISS": 1.42, "r²SCAN": 1.08}, "phonon_energy_meV": {"HSE06": 15, "DD-r²SCAN": 15, "HISS": 15, "r²SCAN": 14}, "Huang_Rhys_factor": {"HSE06": 70.0, "DD-r²SCAN": 72.0, "HISS": 78.0, "r²SCAN": 59.0}}], "electron_capture": {"reaction": "Hg_Hf(+1) + e⁻ → Hg_Hf(0)", "centre": "attractive", "energy_released_eV": {"HSE06": 4.66, "DD-r²SCAN": 5.14, "HISS": 5.1, "r²SCAN": 4.05}, "barrier_on_the_curves_eV": {"HSE06": "over 2.5", "DD-r²SCAN": "over 2.5", "HISS": "over 2.5", "r²SCAN": "over 2.5"}, "Marcus's_barrier_eV": {"HSE06": "over 2.5", "DD-r²SCAN": "over 2.5", "HISS": "over 2.5", "r²SCAN": "over 2.5"}, "emitted_light_eV": {"HSE06": 3.41, "DD-r²SCAN": 3.84, "HISS": 3.68, "r²SCAN": 2.97}, "its_width_at_0_K_eV": {"HSE06": 0.45, "DD-r²SCAN": 0.46, "HISS": 0.47, "r²SCAN": 0.44}, "absorbed_light_that_frees_the_carrier_eV": {"HSE06": 5.53, "DD-r²SCAN": 6.04, "HISS": 6.1}, "doubts_on_the_cross_section": "In HSE06 the capture releases over three times its relaxation energy, where one vibration gives far too little, and other routes usually take over. An attractive centre often captures much faster through its hydrogen-like states.", "direct_multiphonon_cross_section_at_300_K_cm²": {"HSE06": "under 1e-24", "DD-r²SCAN": "under 1e-24", "HISS": "under 1e-24", "r²SCAN": "under 1e-24"}, "in_HSE06": {"coupling_eV_per_u½Å": 0.0029, "coupling_taken_at": "Hg_Hf(0)", "Sommerfeld_factor_at_300_K": 10.0}}, "hole_capture": {"reaction": "Hg_Hf(0) + h⁺ → Hg_Hf(+1)", "centre": "neutral", "energy_released_eV": {"HSE06": 1.06, "DD-r²SCAN": 1.44, "HISS": 1.47, "r²SCAN": 0.54}, "barrier_on_the_curves_eV": {"HSE06": 0.02, "r²SCAN": 0.01}, "Marcus's_barrier_eV": {"HSE06": 0.0, "DD-r²SCAN": 0.03, "HISS": 0.01, "r²SCAN": 0.03}, "emitted_light_eV": {"HSE06": 0.19, "DD-r²SCAN": 0.54, "HISS": 0.48}, "its_width_at_0_K_eV": {"DD-r²SCAN": 0.38}, "absorbed_light_that_frees_the_carrier_eV": {"HSE06": 2.31, "DD-r²SCAN": 2.74, "HISS": 2.9, "r²SCAN": 1.62}, "direct_multiphonon_cross_section_at_300_K_cm²": {"HSE06": 2.1e-15, "DD-r²SCAN": 1.1e-16, "HISS": 2.4e-16, "r²SCAN": 2.3e-15}, "its_range_among_the_hybrids_in_decades": 1.3, "in_HSE06": {"coupling_eV_per_u½Å": 0.0041, "coupling_taken_at": "Hg_Hf(+1)", "Sommerfeld_factor_at_300_K": 1.0, "coefficient_at_300_K_cm³_per_s": 1.4e-08, "cross_section_cm²": {"150 K": 2.7e-15, "450 K": 1.8e-15}, "its_activation_energy_near_300_K_eV": -0.01}}, "agreement_between_methods": {"the_level_lies": {"in the gap's lower half": "HSE06, DD-r²SCAN, HISS and r²SCAN"}, "the_lower_barrier_on_the_curves_is": {"the hole's": "HSE06, DD-r²SCAN, HISS and r²SCAN"}, "the_electron's_capture_is": {"inverted": "HSE06, DD-r²SCAN, HISS and r²SCAN"}, "the_hole's_capture_is": {"inverted": "HSE06, DD-r²SCAN and HISS", "not inverted": "r²SCAN"}, "range_of_λ_among_the_hybrids_as_percent_of_its_mean": 14}, "atoms_in_HSE06": {"orbital_that_takes_the_carrier": "By Löwdin's projections at x = 0.5 and one k-point, which can make like atoms differ, it has 21% on Hg1 (mostly d), 21% on O2 (mostly p), 18% on O1 (mostly p), 15% on O4 (mostly p) and 6% on O3 (mostly p), and 2% on the half of the atoms that is furthest from the defect.", "bonds_and_near_distances_that_change_most_Å_from_+1_to_0": ["O4–Hg1 2.185 → 2.486", "O6–Hg1 2.678 → 2.385", "O5–Hg1 2.673 → 2.382", "O3–Hg1 2.094 → 2.260", "O2–Hg1 2.052 → 2.184", "Hf1–O2 2.199 → 2.091"], "columns": "atom | place at x = 0, in Å from the defect's middle | move to x = 1, in Å | moments at x = 0 and 1, in μB | Bader charges likewise", "nearest_atoms": ["Hg1 | 0.00 0.00 0.00 | -0.15 -0.01 0.39 | 0.25 0.00 | 1.34 1.17", "O1 | 1.61 -0.95 0.83 | 0.08 -0.06 0.02 | 0.16 0.00 | -1.19 -1.27", "O2 | 0.90 1.84 -0.14 | 0.04 -0.07 -0.11 | 0.21 0.00 | -1.16 -1.28", "O3 | -0.95 -1.52 -1.07 | 0.01 0.03 -0.04 | 0.10 0.00 | -1.27 -1.34", "O4 | -1.37 1.14 -1.26 | -0.08 0.09 -0.07 | 0.18 0.00 | -1.25 -1.37", "O5 | -1.37 -1.57 1.67 | -0.01 -0.01 0.01 | 0.00 0.00 | -1.36 -1.35", "O6 | -1.78 1.30 1.52 | -0.01 0.00 0.00 | 0.00 0.00 | -1.38 -1.36", "Hf1 | 0.23 2.29 -2.19 | 0.00 -0.06 0.03 | 0.00 0.00 | 2.77 2.77"]}, "curves_in_HSE06": {"columns": "x | Q in u½Å | the cell's energy in eV above its own minimum, of Hg_Hf(+1) | of Hg_Hf(0). Brackets mark a point that the curve leaves out, as one charge's electrons are changing their state there or before it, and a dash one that wasn't obtained.", "points": ["-1.48 | -9.60 | 2.594 | 5.413", "-1.11 | -7.22 | 1.410 | 4.011", "-0.76 | -4.96 | 0.625 | 2.852", "-0.43 | -2.80 | 0.184 | 1.917", "0.00 | 0.00 | 0.000 | 0.967", "0.25 | 1.62 | 0.050 | 0.556", "0.50 | 3.25 | 0.180 | 0.253", "0.75 | 4.87 | 0.364 | 0.065", "1.00 | 6.50 | 0.579 | 0.000", "1.37 | 8.90 | 0.978 | 0.153", "1.73 | 11.22 | (1.583) | 0.613", "2.08 | 13.55 | (2.466) | 1.408", "2.46 | 15.97 | – | 2.604"]}, "host_crystal": {"primitive_cell_Å": ["5.1136 0.0000 -0.0068", "0.0000 5.1816 0.0000", "-0.8647 0.0000 5.2237"], "supercell_matrix": [[-1, 2, -1], [1, 2, 1], [2, -1, -1]], "nearest_image_Å": 12.4, "means_over_directions_in_r²SCAN": {"optical_permittivity": 4.55, "static_permittivity": 17.6, "mean_longitudinal_optical_phonon_meV": 83}, "masses_of_one_band_and_valley_in_HSE06": {"electron": {"density_of_states": 1.6, "harmonic_mean": 1.3}, "hole": {"density_of_states": 3.1, "harmonic_mean": 2.7}}}, "run_times": ["HSE06 relaxation and search for lower electronic states in our DFT code, 3 runs (144 atoms): 28 to 34 s each on one H200.", "HSE06 in our DFT code: both charges' relaxations, the points of both curves, and the searches for lower electronic states (144 atoms): 233 s on one H200.", "HSE06 relaxation of the perfect supercell, and band edges in the primitive cell, in our DFT code (144 atoms): 19 s on one H200.", "HSE06 electron–phonon couplings with the band edges in our DFT code (144 atoms): 149 s on one H200.", "DD-r²SCAN in our DFT code: both charges' relaxations, the points of both curves, and the searches for lower electronic states (144 atoms): 285 s on one H200.", "DD-r²SCAN relaxation of the perfect supercell, and band edges in the primitive cell, in our DFT code (144 atoms): 17 s on one H200.", "HISS in our DFT code: both charges' relaxations, the points of both curves, and the searches for lower electronic states (144 atoms): 272 s on one H200.", "HISS relaxation of the perfect supercell, and band edges in the primitive cell, in our DFT code (144 atoms): 49 s on one H200.", "r²SCAN in our DFT code: both charges' relaxations, the points of both curves, and the searches for lower electronic states (144 atoms): 1,137 s on 32 vCPUs (AMD EPYC).", "r²SCAN relaxation of the perfect supercell, and band edges in the primitive cell, in our DFT code (144 atoms): 20 s on 32 vCPUs (AMD EPYC)."]}